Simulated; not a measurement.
{"formula": "AgS2O7", "space_group": "P-1", "property": "electric field gradients and quadrupole couplings", "method": {"name": "r²SCAN", "program": "dft", "known_error": "In our tests on 74 crystals, none a known magnet or with a U, 83 quadrupole couplings lay typically 10% from the measured ones, but small ones can be far off, and in four salts with nearly degenerate d orbitals Fe's Mössbauer splittings were mostly 1.6 to 3 times too large."}, "notes": ["The gradients are for atoms at rest. Vzz is the tensor's principal value of largest size. A coupling is the size of eQVzz/h, for the isotope's tabulated quadrupole moment Q (Stone, IAEA, INDC(NDS)-0833, 2021). A site's number counts its element's sites in the structure's order.", "The gradients are those of the magnetic state, whose order, uneven filling of the orbitals or slight distortion can give a site a gradient or an asymmetry that the structure's symmetry forbids. Where it makes a site's atoms differ, the largest is given. An NQR line leaves out the hyperfine field of that order, which would split it.", "The remaining notes are on the crystal's structure and ground state.", "r²SCAN can choose the wrong magnetic order, or give one to a crystal that really has none."], "caution": "The crystal's structure or ground state is in some doubt; see the notes after the results.", "values": {"sites": {"Ag1": {"Vzz_1e21_V_per_m2": -13.7, "asymmetry": 0.23}, "Ag2": {"Vzz_1e21_V_per_m2": -13.6, "asymmetry": 0.16}, "S1": {"Vzz_1e21_V_per_m2": 7.24, "asymmetry": 0.37, "isotope": "33S", "quadrupole_coupling_size_MHz": 12.1, "highest_NQR_line_MHz": 6.21}, "S2": {"Vzz_1e21_V_per_m2": 7.29, "asymmetry": 0.39, "isotope": "33S", "quadrupole_coupling_size_MHz": 12.2, "highest_NQR_line_MHz": 6.27}, "O1": {"Vzz_1e21_V_per_m2": 12.2, "asymmetry": 0.18, "Vzz_axis": "towards a neighbouring S", "isotope": "17O", "quadrupole_coupling_size_MHz": 7.57, "highest_NQR_line_MHz": 2.26}, "O2": {"Vzz_1e21_V_per_m2": 13.4, "asymmetry": 0.42, "Vzz_axis": "towards a neighbouring S", "isotope": "17O", "quadrupole_coupling_size_MHz": 8.31, "highest_NQR_line_MHz": 2.41}, "O3": {"Vzz_1e21_V_per_m2": 13.7, "asymmetry": 0.26, "Vzz_axis": "towards a neighbouring S", "isotope": "17O", "quadrupole_coupling_size_MHz": 8.49, "highest_NQR_line_MHz": 2.51}, "O4": {"Vzz_1e21_V_per_m2": 17.3, "asymmetry": 0.73, "Vzz_axis": "at 27° to its shortest bond (to S)", "isotope": "17O", "quadrupole_coupling_size_MHz": 10.7, "highest_NQR_line_MHz": 2.95}, "O5": {"Vzz_1e21_V_per_m2": 13.9, "asymmetry": 0.24, "Vzz_axis": "towards a neighbouring S", "isotope": "17O", "quadrupole_coupling_size_MHz": 8.59, "highest_NQR_line_MHz": 2.55}, "O6": {"Vzz_1e21_V_per_m2": 13.5, "asymmetry": 0.39, "Vzz_axis": "towards a neighbouring S", "isotope": "17O", "quadrupole_coupling_size_MHz": 8.38, "highest_NQR_line_MHz": 2.44}, "O7": {"Vzz_1e21_V_per_m2": 12.6, "asymmetry": 0.13, "Vzz_axis": "towards a neighbouring S", "isotope": "17O", "quadrupole_coupling_size_MHz": 7.8, "highest_NQR_line_MHz": 2.33}}}, "structure": {"cell": {"a": 5.218, "b": 6.884, "c": 8.715, "alpha": 90.74, "beta": 94.06, "gamma": 102.46}, "sites": [["Ag", "1a", 0, 0, 0], ["Ag", "1h", 0.5, 0.5, 0.5], ["S", "2i", 0.0433, 0.6344, 0.2548], ["S", "2i", 0.3224, 0.7462, 0.7933], ["O", "2i", 0.086, 0.2981, 0.6223], ["O", "2i", 0.1303, 0.8726, 0.8017], ["O", "2i", 0.1375, 0.779, 0.1398], ["O", "2i", 0.1796, 0.5267, 0.8507], ["O", "2i", 0.2483, 0.5256, 0.2978], ["O", "2i", 0.3626, 0.7233, 0.6301], ["O", "2i", 0.451, 0.2048, 0.1009]], "relaxed_in": "r²SCAN", "starting_structure": "a guess, made by putting other elements into another crystal's structure, and relaxing or resizing it with learned potentials"}, "ground_state": {"method": "r²SCAN", "program": "dft", "energy_above_hull_meV_per_atom": 0, "magnetic_order": "ferrimagnetic"}, "notes_on_the_results": {"notes": ["By Löwdin's projections, O3's p orbital along the axis of Vzz holds 1.45 electrons, and the two across it 1.76 each on average; O4's p orbital along the axis of Vzz holds 1.36 electrons, and the two across it 1.78 each on average; O5's p orbital along the axis of Vzz holds 1.45 electrons, and the two across it 1.76 each on average. These counts move charge from anions to cations, so they compare only between sites with like neighbours, and to about 0.03 electron. In our tests such counts followed large changes of a gradient, but not always those of about 10%.", "The remaining notes are on the crystal's structure and ground state.", "Its opposed Ag moments are equal, as in an antiferromagnet, and it counts as ferrimagnetic only because no symmetry relates their sites.", "Without a U, the gap in r²SCAN of a compound with moments on an open d shell can be several times too narrow."]}, "run_times": {"this_property": ["r²SCAN single point with electric field gradients (20 atoms, 140 k-points, spin-polarised): 41 s on 16 vCPUs (AMD EPYC).", "r²SCAN single point (20 atoms, 140 k-points, spin-polarised): 61 s on 16 vCPUs (AMD EPYC).", "Together these used 27 vCPU-minutes."]}}